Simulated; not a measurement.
{"formula": "LiAlO2", "space_group": "P4_12_12", "property": "relaxed structure and ground state", "method": {"name": "r²SCANh", "program": "dft", "in_general": "The crystal is relaxed with density functional theory in a plane-wave PAW code, using r²SCANh, a hybrid of r²SCAN with a tenth of exact exchange, with spin. DFT starts from a learned potential's guess (PET-MAD or PET-OMat) where that lies near the starting structure, and from the starting structure too where the guess goes far. A few collinear magnetic orders are tried wherever a moment survives, and the relaxation keeps the starting symmetry unless such an order lowers it. All this is at 0 K, for perfectly ordered crystals, without zero-point energy, spin–orbit coupling, a Hubbard U or long-range dispersion forces. Here r²SCAN relaxes each crystal first and searches its magnetic orders. r²SCANh then relaxes it again on a coarser k-mesh, and its energy is corrected to the usual mesh by the change that r²SCAN shows between the two. That leaves an error of about 2 meV per atom in an insulator, and up to 20 in a metal. Where both functionals give a crystal no moments and a gap of over 0.15 eV, and r²SCAN shows that the coarser mesh displaces its structure, that is corrected in the same way."}, "structure": {"cell": {"a": 5.147, "c": 6.226}, "sites": [["Li", "4a", 0.1862, 0.1862, 0], ["Al", "4a", 0.8245, 0.8245, 0], ["O", "8b", 0.1646, 0.7921, 0.9787]], "relaxed_in": "r²SCANh", "starting_structure": "a measured one from the Crystallography Open Database", "before_relaxation": {"space_group": "P4_12_12", "cell": {"a": 5.159, "c": 6.27}, "sites": [["Li", "4a", 0.1864, 0.1864, 0], ["Al", "4a", 0.8261, 0.8261, 0], ["O", "8b", 0.1631, 0.7903, 0.9774]]}}, "values": {"volume_Å3_per_atom": 10.31, "density_g_per_cm3": 2.65, "formation_energy_eV_per_atom": -2.98, "band_gap_eV": 6.42, "least_direct_gap_eV": 6.42, "magnetic_order": "none"}, "measured": ["Measured at 345 K: a = 5.159 Å and c = 6.270 Å (Wiedemann et al., Chemistry of Materials, 2016; COD 4002659). The relaxed volume is 1.2% smaller. In the measured cell, the relaxed fractional coordinates put every atom within 0.02 Å of its measured place."], "notes_on_the_results": {"notes": ["Relaxed LiAlO₂: space group P4_12_12, 16 atoms in the primitive cell, 10.31 Å³ per atom, 2.65 g/cm³", "Neighbours: Li has 4 O (2 at 1.93 and 2 at 2.04 Å) [LiO₄, with angles of 84, 111 and 123°]. Al has 4 O (2 at 1.75 and 2 at 1.76 Å) [AlO₄ tetrahedron, angles 101 to 112°]. O has 2 Al at 1.75 and 1.76 Å and 2 Li at 1.93 and 2.04 Å. The shortest Li–Al distance is 2.63 Å, Li–Li 3.08 Å and Al–Al 3.10 Å.", "Formation energy: −2.980 eV per atom, from bcc Li (space group Im-3m), fcc Al (space group Fm-3m) and O₂ molecules.", "Magnetism: no moments.", "r²SCAN had relaxed the crystal to 10.39 Å³ per atom.", "Band gap (r²SCANh): 6.42 eV, direct, at Γ. On this structure r²SCAN's gap is 5.55 eV, and direct."]}, "run_times": {"this_calculation": ["r²SCAN single point, 4 runs (16 atoms): from 8 s (3×3×3 k-mesh) to 19 s (64 k-points, spin-polarised) on 4 vCPUs (Intel Xeon), summing to 57 s.", "r²SCAN relaxation (16 atoms, 64 k-points, 4 steps): 13 s on 4 vCPUs (Intel Xeon).", "r²SCANh relaxation (16 atoms, 3×3×3 k-mesh, 5 steps): 43 s on 16 vCPUs (Intel Xeon).", "r²SCAN single point with band energies, 2 runs (16 atoms, 64 k-points): 5 s (bands at 3 k-points) and 11 s (bands at 58 k-points) on 4 vCPUs (AMD EPYC).", "r²SCANh single point (16 atoms, 32 k-points): 9 s on 16 vCPUs (AMD EPYC).", "Together these used 20 vCPU-minutes."]}}